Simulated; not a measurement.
{"formula": "Y4In3Ga", "space_group": "P4/mmm", "property": "relaxed structure and formation energy", "method": {"name": "r²SCAN", "program": "dft", "known_error": "On alloys and other crystals with few anions or none in our tests, it missed measured formation enthalpies by 0.05 eV per atom and volumes by 1.5% on average. Its competing phases and elements may have used any of our builds. Put on one zero, their energies agreed within 0.13 meV per atom in nine of ten, but about one magnetic run in fifty ended in another state."}, "notes": ["DFT took every step of the relaxation. No distortion of lower symmetry was looked for, except any that an order of spins or orbitals brings, so the crystal may be unstable against one.", "The hull is built from a list of measured and predicted phases of these elements, in the same method. Most of those were relaxed by a learned potential and then loosely by DFT, which in a few left the potential's cell as it was.", "In our tests the cohesive energies of 22 transition metals missed by 0.4 eV per atom on average, and a compound carries its elements' errors in proportion.", "The states at the Fermi level are averaged over about 0.1 eV.", "A label such as Y1 counts that element's sites, in the structure's order.", "The formation energy is relative to hcp Y (ferromagnetic in r²SCAN, unlike the real metal; the moments lower that metal by about 40 meV per Y atom), tetragonal In and α-Ga."], "structure": {"cell": {"a": 3.664, "c": 15.194}, "sites": [["Y", "2g", 0, 0, 0.129], ["Y", "2g", 0, 0, 0.386], ["In", "1c", 0.5, 0.5, 0], ["In", "2h", 0.5, 0.5, 0.257], ["Ga", "1d", 0.5, 0.5, 0.5]], "relaxed_in": "r²SCAN", "before_relaxation": {"source": "a calculated one from the Alexandria database", "space_group": "P4/mmm", "cell": {"a": 3.675, "c": 15.293}, "sites": [["Y", "2g", 0, 0, 0.1293], ["Y", "2g", 0, 0, 0.3857], ["In", "1c", 0.5, 0.5, 0], ["In", "2h", 0.5, 0.5, 0.2572], ["Ga", "1d", 0.5, 0.5, 0.5]]}}, "values": {"formation_energy_eV_per_atom": -0.609, "energy_above_hull_meV_per_atom": 48, "cohesive_energy_eV_per_atom": 3.92, "band_gap_eV": 0.0, "states_at_fermi_level_per_eV_per_atom": 0.47, "unenhanced_sommerfeld_coefficient_mJ_per_K2_per_mol_of_atoms": 1.11, "density_g_per_cm3": 6.27, "volume_Å3_per_atom": 25.5, "magnetic_order": "none", "dimensions_of_bonding": 3, "is_polar": false, "nearest_neighbours_Å": {"Y–Ga": 3.12, "Y–In": 3.24}, "neighbours": {"Y1": "8 In (4 at 3.24 and 4 at 3.25 Å) and 4 Y at 3.66 Å", "Y2": "4 Ga at 3.12 Å, 4 In at 3.25 Å and 5 Y (1 at 3.46 and 4 at 3.66 Å)", "In1": "8 Y at 3.25 Å and 4 In at 3.66 Å", "In2": "8 Y (4 at 3.24 and 4 at 3.25 Å) and 4 In at 3.66 Å", "Ga": "8 Y at 3.12 Å [cube]"}, "shortest_distances_of_other_pairs_Å": {"Ga–Ga": 3.66, "In–Ga": 3.69}, "lowest_mixture_of_other_formulas": [{"formula": "YIn", "space_group": "Cmcm", "share_of_atoms": 0.75, "formation_energy_eV_per_atom": -0.621, "structure_is_by_analogy": true}, {"formula": "YGa", "space_group": "Cmcm", "share_of_atoms": 0.25, "formation_energy_eV_per_atom": -0.764, "structure_is_from": "the Materials Project"}], "energy_above_that_mixture_meV_per_atom": 48, "lower_form_from_a_second_start": {"space_group": "P4/mmm", "cell": {"a": 3.464, "c": 16.975}, "sites": [["Y", "2g", 0, 0, 0.129], ["Y", "2g", 0, 0, 0.3869], ["In", "1c", 0.5, 0.5, 0], ["In", "2h", 0.5, 0.5, 0.2569], ["Ga", "1d", 0.5, 0.5, 0.5]]}}, "notes_on_the_results": {"notes": ["Started from a learned potential's guess instead, DFT relaxes the crystal into another form, with space group P4/mmm and 25.46 Å³ per atom, which is 5 meV per atom lower. That form is antiferromagnetic, with moments of up to 0.20 μB within atomic spheres.", "Neighbours in that form: Y1 has 8 In (4 at 3.27 and 4 at 3.29 Å) and 4 Y at 3.46 Å [cuboctahedron]. Y2 has 4 Ga at 3.11 Å, 4 In at 3.30 Å and 4 Y at 3.46 Å. In1 has 8 Y at 3.29 Å and 4 In at 3.46 Å [cuboctahedron]. In2 has 8 Y (4 at 3.27 and 4 at 3.30 Å) and 4 In at 3.46 Å [cuboctahedron]. Ga has 8 Y at 3.11 Å. The shortest Ga–Ga distance is 3.46 Å.", "The other values and the later notes are of the crystal, and not of that form.", "Another structure of this formula, one built by analogy with a form of Y₄GaGe₃, in space group Pmm2, lies 31 meV per atom below the crystal. That structure has a formation energy of −0.640 eV per atom and 27.3 Å³ per atom, and is listed with 8 atoms in its primitive cell. On its own mesh of k-points, that structure's gap is zero in r²SCAN.", "The YIn in the mixture lies 17 meV per atom below a measured form, which is in space group Pm-3m (COD 1539397).", "No lower state came from starting with parallel or opposed spins."]}, "run_times": {"relaxation_and_ground_state": ["The learned potential PET-MAD, first guess at the structure, which DFT may not use (8 atoms): 14 s on 4 vCPUs (AMD EPYC).", "r²SCAN single point, 28 runs: from 9 s (8 atoms, 196 k-points, light settings) to 56 s (8 atoms, 392 k-points, spin-polarised) on 4 vCPUs (AMD EPYC), summing to 13 min.", "r²SCAN single point, 5 runs (16 atoms, spin-polarised, light settings): from 13 s (100 k-points) to 29 s (128 k-points) on 16 vCPUs (AMD EPYC), summing to 91 s.", "r²SCAN relaxation, 3 runs (8 atoms, spin-polarised): from 15 s (256 k-points, 5 steps) to 81 s (392 k-points, 5 steps) on 16 vCPUs, summing to 2.0 min.", "r²SCAN relaxation, 2 runs (8 atoms, 5 steps): 14 s (72 k-points) and 23 s (200 k-points) on 4 vCPUs (AMD EPYC).", "r²SCAN single point with band energies (8 atoms, 256 k-points, bands at 123 k-points): 8 s on 16 vCPUs (AMD EPYC).", "Together these used 1.9 vCPU-hours."]}}